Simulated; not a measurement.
{"formula": "SrAg2PdCl6", "space_group": "P1", "property": "relaxed structure and formation energy", "method": {"name": "r²SCAN+rVV10", "program": "dft"}, "notes": ["The hull is built from a list of measured and predicted phases of these elements, in the same method. Most of those were relaxed by a learned potential and then loosely by DFT, which in a few left the potential's cell as it was.", "In our tests the cohesive energies of 22 transition metals missed by 0.4 eV per atom on average, and a compound carries its elements' errors in proportion.", "A label such as Ag1 counts that element's sites, in the structure's order.", "Our list of phases has no other structure of this formula, so none was compared.", "r²SCAN+rVV10 puts Cu's and Ag's filled d levels too high, so such a compound's gap is typically 1 to 2 eV too narrow, and can close."], "caution": "Some of these results are doubtful; see the notes after them.", "structure": {"cell": {"a": 4.67, "b": 6.613, "c": 8.824, "alpha": 67.1, "beta": 77.3, "gamma": 98.27}, "sites": [["Ag", "1a", 0, 0, 0], ["Ag", "1a", 0.3661, 0.4605, -0.0052], ["Sr", "1a", 0.7007, 0.3544, 0.4811], ["Pd", "1a", 0.1994, 0.8515, 0.4735], ["Cl", "1a", -0.0261, 0.0766, 0.2867], ["Cl", "1a", 0.3063, 0.6575, 0.3097], ["Cl", "1a", 0.0969, 0.048, 0.6368], ["Cl", "1a", 0.4224, 0.626, 0.6589], ["Cl", "1a", 0.5876, 0.1662, 0.881], ["Cl", "1a", 0.8503, 0.5656, 0.0725]], "relaxed_in": "r²SCAN+rVV10", "before_relaxation": {"source": "a calculated one from the Alexandria database", "space_group": "P1", "cell": {"a": 6.468, "b": 6.936, "c": 7.23, "alpha": 69.1, "beta": 67.82, "gamma": 89.31}, "sites": [["Ag", "1a", 0, 0, 0], ["Ag", "1a", 0.4987, 0.5209, 0.009], ["Sr", "1a", 0.7814, 0.3742, 0.4619], ["Pd", "1a", 0.2895, 0.8862, 0.4453], ["Cl", "1a", 0.0987, 0.121, 0.2622], ["Cl", "1a", 0.2205, 0.6499, 0.3038], ["Cl", "1a", 0.3421, 0.123, 0.592], ["Cl", "1a", 0.4866, 0.6603, 0.6206], ["Cl", "1a", 0.6946, 0.2132, 0.9077], ["Cl", "1a", 0.8696, 0.6391, 0.0278]]}}, "values": {"formation_energy_eV_per_atom": -1.303, "energy_above_hull_meV_per_atom": 59, "cohesive_energy_eV_per_atom": 3.36, "band_gap_eV": 1.43, "gap_is_direct": false, "least_direct_gap_eV": 1.45, "density_g_per_cm3": 4.37, "volume_Å3_per_atom": 23.68, "magnetic_order": "none", "dimensions_of_bonding": 3, "is_polar": true, "nearest_neighbours_Å": {"Pd–Cl": 2.3, "Ag–Cl": 2.57, "Sr–Cl": 2.9}, "neighbours": {"Ag1": "5 Cl at 2.57 to 3.02 Å and 1 Ag at 3.25 Å [2 more Cl at 3.50 to 3.53 Å]", "Ag2": "5 Cl at 2.58 to 2.82 Å and 1 Ag at 3.25 Å [distorted AgCl₅ square pyramid]", "Sr": "8 Cl at 2.90 to 3.18 Å", "Pd": "4 Cl (2 at 2.30 and 2 at 2.31 Å) [PdCl₄ square]", "Cl1": "1 Pd at 2.31 Å, 2 Ag at 2.75 and 2.82 Å and 1 Sr at 3.18 Å", "Cl2": "1 Pd at 2.30 Å and 2 Sr at 2.90 and 3.10 Å", "Cl3": "1 Pd at 2.31 Å, 2 Sr at 2.90 and 3.07 Å and 1 Ag at 3.02 Å", "Cl4": "1 Pd at 2.30 Å, 1 Ag at 2.66 Å (Pd–Cl–Ag 137°) and 1 Sr at 3.06 Å", "Cl5": "3 Ag (1 at 2.57, 1 at 2.61 and 1 at 2.74 Å) and 1 Sr at 3.14 Å", "Cl6": "3 Ag (1 at 2.58, 1 at 2.62 and 1 at 2.64 Å) and 1 Sr at 3.18 Å"}, "shortest_distances_of_other_pairs_Å": {"Sr–Pd": 3.71}, "lowest_mixture_of_other_formulas": [{"formula": "AgCl", "space_group": "Fm-3m", "share_of_atoms": 0.4, "formation_energy_eV_per_atom": -0.673, "structure_is_from": "the Materials Project"}, {"formula": "PdCl2", "space_group": "P2_1/c", "share_of_atoms": 0.3, "formation_energy_eV_per_atom": -0.712, "structure_is_from": "the Materials Project"}, {"formula": "SrCl2", "space_group": "Pnma", "share_of_atoms": 0.3, "formation_energy_eV_per_atom": -2.932, "structure_is_by_analogy": true}], "energy_above_that_mixture_meV_per_atom": 59}, "notes_on_the_results": {"notes": ["DFT reaches this structure both by itself and after a learned potential has taken the relaxation's first steps. No distortion of lower symmetry was looked for, except any that an order of spins or orbitals brings, so the crystal may be unstable against one.", "The crystal's relaxation moved far from the starting structure.", "Through its 5 Cl, Ag1 shares edges with 1 Ag and 2 Sr, and corners with 5 Ag (Ag–Cl–Ag 105 to 129°), 2 Sr and 2 Pd. Through its 5 Cl, Ag2 shares edges with 1 Ag and 2 Sr, and corners with 5 Ag (Ag–Cl–Ag 105 to 128°), 1 Sr and 2 Pd. Through its 8 Cl, Sr shares edges with 4 Ag, 2 Sr and 2 Pd, and corners with 3 Ag and 2 Pd. Through its 4 Cl, Pd shares edges with 2 Sr, and corners with 4 Ag and 2 Sr.", "The formation energy is relative to fcc Ag, fcc Sr (ferromagnetic in r²SCAN+rVV10, unlike the real metal; the moments lower that metal by about 8 meV per Sr atom), fcc Pd (ferromagnetic in r²SCAN+rVV10, unlike the real metal; the moments lower that metal by about 10 meV per Pd atom) and Cl₂ molecules.", "The SrCl₂ in the mixture lies 9 meV per atom below a measured form, which is in space group Fm-3m (COD 1541509).", "No moments survive from a start with parallel spins.", "The band gap is indirect, from a point near k = (0.04, 0.27, 0.53) to a point near k = (−0.06, 0.35, 0.55). At their nearest, the two edges' k-points lie 0.16 Å⁻¹ apart. The least direct gap lies at a point near k = (−0.01, 0.4, 0.58). Here k is in the reciprocal axes of the conventional cell."], "on_the_method": {"known_error": "On compounds with a large volume per atom in our tests, it missed measured formation enthalpies by 0.06 eV per atom and volumes by 1.7% on average. Its competing phases and elements may have used any of our builds. Put on one zero, their energies agreed within 0.13 meV per atom in nine of ten, but about one magnetic run in fifty ended in another state."}}, "run_times": {"relaxation_and_ground_state": ["The learned potential PET-MAD, first guess at the structure, which DFT may not use (10 atoms): 14 s on 4 vCPUs (Intel Xeon).", "r²SCAN+rVV10 single point, 3 runs (10 atoms): from 13 s (45 k-points, spin-polarised) to 18 s (160 k-points) on 16 vCPUs (Intel Xeon), summing to 44 s.", "r²SCAN+rVV10 relaxation, 4 runs (10 atoms): from 10 s (45 k-points, 2 steps) to 29 s (3×3×3 k-mesh, 15 steps) on 16 vCPUs (Intel Xeon), summing to 71 s.", "r²SCAN+rVV10 single point with band energies, 2 runs (10 atoms, 45 k-points): 15 s (bands at 38 k-points) and 22 s (bands at 186 k-points) on 16 vCPUs (Intel Xeon).", "r²SCAN+rVV10 single point with band energies (10 atoms, 45 k-points, bands at 30 k-points): 36 s on 4 vCPUs (Intel Xeon).", "Together these used 44 vCPU-minutes."]}}